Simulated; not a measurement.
{"formula": "Pt2Au3", "space_group": "R-3m", "property": "Bader charges", "method": {"name": "r²SCAN, with Bader's analysis of the density", "program": "our DFT code", "known_error": "In our tests on over 100 crystals, our DFT code's and VASP's mean charges of an element differed by 0.01 e in the median, and by about 0.3 e at most, in perchlorates, where our DFT code's match a calculation with all the electrons."}, "notes": ["A Bader charge is not an oxidation state: in a salt it's usually smaller, and in an alloy it also counts how the atoms share the space.", "Our own script averages the atoms' charges, and gives any maximum of the density on a bond between two like atoms of a non-metal or metalloid to those atoms.", "Electrons between the atoms, as in an electride, count as an atom's unless the density has a maximum there.", "The values leave out spin–orbit coupling."], "values": {"mean_charges_e": {"Pt": -0.03, "Au": 0.02}, "mean_basin_volumes_Å3": {"Pt": 16.2, "Au": 16.8}}, "structure": {"cell": {"a": 2.843, "c": 35.481}, "sites": [["Pt", "6c", 0, 0, 0.1985], ["Au", "3a", 0, 0, 0], ["Au", "6c", 0, 0, 0.4022]], "relaxed_in": "r²SCAN", "starting_structure": "a calculated one from the Alexandria database"}, "ground_state": {"method": "r²SCAN", "program": "our DFT code", "energy_above_hull_meV_per_atom": 25, "magnetic_order": "none"}, "notes_on_the_results": {"notes": ["The remaining notes are on the crystal's structure and ground state.", "Another structure of this formula, one from Alexandria in space group R-3m too but with its atoms arranged differently, lies 8 meV per atom below the crystal."]}, "run_times": {"this_property": ["Our DFT code, r²SCAN single point with Bader charges (5 atoms, 1,323 k-points): 9 s on 4 vCPUs (AMD EPYC)."]}}